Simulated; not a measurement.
{"formula": "Tl3Pu3HfTe8", "space_group": "R-3m", "property": "Bader charges", "method": {"name": "r²SCAN+rVV10, with Bader's analysis of the density", "program": "our DFT code", "known_error": "In our tests on over 100 crystals, our DFT code's and VASP's mean charges of an element differed by 0.01 e in the median, and by about 0.3 e at most, in perchlorates, where our DFT code's match a calculation with all the electrons."}, "notes": ["A Bader charge is not an oxidation state: in a salt it's usually smaller, and in an alloy it also counts how the atoms share the space.", "Our own script averages the atoms' charges, and gives any maximum of the density on a bond between two like atoms of a non-metal or metalloid to those atoms.", "The values leave out spin–orbit coupling.", "The remaining notes are on the crystal's structure and ground state.", "A partly filled 5f shell has several states in r²SCAN, and a calculation can end in one that is up to 0.1 eV per atom above the lowest, with another gap and another ranking of the magnetic orders.", "With moments on an open 5f shell, the gap in r²SCAN+rVV10 was typically one to two thirds of HSE06's in our tests, both without spin–orbit coupling, which may narrow them.", "r²SCAN+rVV10 can choose the wrong magnetic order, or give one to a crystal that really has none."], "caution": "The crystal's structure or ground state is in some doubt; see the notes after the results.", "values": {"mean_charges_e": {"Tl": 0.5, "Pu": 1.57, "Hf": 1.88, "Te": -1.01}, "mean_basin_volumes_Å3": {"Tl": 32.5, "Pu": 23.4, "Hf": 15.5, "Te": 43.9}}, "structure": {"cell": {"a": 8.855, "c": 24.195}, "sites": [["Tl", "9d", 0.5, 0, 0.5], ["Pu", "9e", 0.5, 0, 0], ["Hf", "3a", 0, 0, 0], ["Te", "6c", 0, 0, 0.2597], ["Te", "18h", 0.1556, 0.8444, 0.0698]], "relaxed_in": "r²SCAN+rVV10", "starting_structure": "a calculated one from the Alexandria database"}, "ground_state": {"method": "r²SCAN+rVV10", "program": "our DFT code", "energy_above_hull_meV_per_atom": 22, "magnetic_order": "antiferromagnetic"}, "notes_on_the_results": {"notes": ["The basins leave out 2% of the cell, where the density is under 0.001 electrons per bohr³.", "The remaining notes are on the crystal's structure and ground state.", "The ground state's moments on plutonium are the spins alone, without the orbital moments that spin–orbit coupling brings. The real moments on plutonium, and their order, may be quite different, or they may vanish.", "The ground state's band edges weren't searched for again with spin–orbit coupling, so its gap with that may be too wide."]}, "run_times": {"this_property": ["Our DFT code, r²SCAN+rVV10 single point with Bader charges (30 atoms, 49 k-points, spin-polarised): 6.0 min on 16 vCPUs (Intel Xeon)."]}}